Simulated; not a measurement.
{"subject": "A step of wet etching: the Si–O bond of Si(OH)–O at a corner of the cube Si₈O₁₂, whose other corners bear H, attacked in water by H₃O⁺ (hydrolysis), with 3 further water molecules", "context": "The cluster is a free molecule that stands for one site of SiO₂, with no lattice to hold it. The etchant is met in acid baths. Clusters and etchants are crossed systematically, so this needn't be a workable etch, and one step's rate isn't a film's etch rate.", "cluster_smiles": "O[Si:1]12O[SiH]3O[SiH]4O[SiH]5O[SiH](O3)O[SiH](O[SiH](O5)O[SiH](O4)O1)[O:2]2", "etchant_smiles": "[OH3+:3]", "numbered_atoms": "1 is the centre, 2 leaves it, and 3 or an atom like it attacks. Protons on N, O, S and halogens are free to move, so the names are of the starting forms.", "total_charge": 1, "method": {"search": "A learned potential (OrbMol-v2), with a correction for the solvent that we fitted to DFT, searched at random for the complexes, intermediates and saddles, with protons passing directly or by way of the other molecules. It kept only paths on which the named etchant breaks the named bond, though a water may bind the centre too, and which leave the cluster's other bonds whole. So an attack by another of the molecules, on another bond or on a capping group may be faster. Most of that search ran on a quicker network that we taught to copy the potential, which then refined the lowest. All structures are closed shells, so no path by way of radicals, or of the solid's own electrons and holes, was searched.", "structures_and_vibrations": "B3LYP-D4 in PySCF, in a C-PCM continuum of water with SMD's radii (but at least 2 Å for metals), then converged the lowest candidates, followed each saddle downhill to both its ends by relaxations in short steps, and gave the vibrations, by differences of its forces. Its basis is def2-SVP on H to F, and def2-TZVP on heavier atoms without the main groups' f functions, with diffuse functions on N, chalcogens and halogens. Every structure, vibration and energy here is from DFT or beyond. ", "energies": "Final energies are single points by PySCF, in the def2-TZVPD basis with density fitting, in SMD's continuum of water at 25 °C, with SMD18's radii for Br and I and at least 2 Å for each metal. Elements past Kr have def2's scalar-relativistic core potentials, and there is no other relativity, no spin–orbit coupling and no counterpoise correction. The second continuum is C-PCM, with 1.2 times the van der Waals radii (1.32 Å for H, and at least 2.4 Å for metals) and no surface tensions. The values in a vacuum are on the same structures. There most ions with two or more negative charges don't bind their last electrons, which only the basis holds in.", "charges_and_bond_orders": "Charges, Wiberg's bond orders (both in intrinsic atomic orbitals) and frontier levels are ωB97M-V's in SMD. Atoms are numbered by their lines in that point's own structure, and angles are in degrees.", "free_energies": "A free energy adds to each method's energy the zero-point and thermal terms of a rigid rotor and harmonic oscillator, with Grimme's free-rotor entropy for soft modes, at 1 mol/L. Each state is the lowest arrangement that was found for it, with no symmetry number or entropy of conformers, so values are for one bond. Changes of conformer and of hydrogen bonds, the moves of protons away from an intermediate's centre or within the reactants' and products' complexes, and a metal's uptake of water are all taken to be fast.", "barriers_and_rates": "The barrier is the largest rise in free energy along the path, from the separate reactants, their complex, or any intermediate that is reached before that rise's top. B3LYP-D4, with estimated thermal terms, judges which minima off the path are so reached. But where such a minimum seemed deep enough to raise the barrier, and its way in lay within about 30 kJ/mol of that top, ωB97M-V at 25 °C settles it for all methods. Every method's barrier is along the path that is lowest by ωB97M-V, which needn't be its own lowest. Rates are Eyring's, with no tunnelling or recrossing. The continuum is that of pure water at 25 °C at every temperature, which is a rough stand-in for a hot or concentrated bath, and its own entropy is counted in the energy. Bringing molecules together costs a gas's entropy here, so a barrier from the separate reactants probably grows too fast with temperature, by roughly 15 kJ/mol in 100 K, and these rates give no reliable activation energy."}, "known_errors": "These calculations missed their check against measurements, in every method. On 31 measured rates of molecules in water, ωB97M-V's barriers are 13 kJ/mol (17%) off on average, which is over a hundredfold in rate. It orders 49 of 53 clearly different pairs of molecules' rates rightly, but its differences are about as far off as the measured ones are large. Against 19 etch rates of Si, Ge and their compounds, each taken as one site's barrier, it's 27 kJ/mol (30%) off, and orders only 16 of 21 clear pairs rightly, so it doesn't predict selectivities. Its 22 activation energies are 30 kJ/mol (51%) too low on average. No molecule tested an oxidation, fluoride's attack on Si, or any bond of Si or Ge but Si–O, and nothing tested HfO₂, ZrO₂, a low-k film or any III–V compound but AlN. For Si–O bonds, ωB97M-V's barriers are 13 kJ/mol (19%) too high on average for four methylsiloxanes with H₃O⁺ and OH⁻, but 30 (30%) too low against six etch rates of silica. H₃O⁺ has to stay beside the bond, and one of its own few waters attacks, so its barrier is probably higher than in a bath. Water's own path also runs in such a bath, so a barrier above water's doesn't mean that this etchant slows the step. In our own tests, three new searches in place of the one, with an earlier and less thorough way of following them up, moved 102 barriers by 4 kJ/mol (6%) on average, 13 of them by over 10, and by at most 26. Converging and vibrating the structures again in a triple-zeta basis on every atom moved 21 smaller cases' barriers by 1.2 kJ/mol (1.4%) on average, and by at most 4. The forces leave out the grid's response. Adding it, on a finer grid, moved 34 structures' free energies by 0.3 kJ/mol on average (0.4% of a typical barrier), and by at most 3.", "separate_reactants": {"about": "The zero of every level is the cluster alone at 1 mol/L, and the etchant together with its waters at 1 mol/L, each in the continuum.", "cluster": {"centre": "Si2", "centre's_charge": 1.97, "centre's_neighbours": [{"atoms": "Si2–O21", "group": "O(Si), which leaves", "length_ang": 1.622, "bond_order": 0.72, "charge": -1.01, "hydrogen_bonds_accepted": 0}, {"atoms": "Si2–O1", "group": "OH", "length_ang": 1.62, "bond_order": 0.79, "charge": -0.9, "hydrogen_bonds_accepted": 0, "angle_from_the_leaving_atom": 106}, {"atoms": "Si2–O3", "group": "O(Si)", "length_ang": 1.626, "bond_order": 0.71, "charge": -1.01, "hydrogen_bonds_accepted": 0, "angle_from_the_leaving_atom": 110}, {"atoms": "Si2–O20", "group": "O(Si)", "length_ang": 1.626, "bond_order": 0.71, "charge": -1.01, "hydrogen_bonds_accepted": 0, "angle_from_the_leaving_atom": 110}], "highest_filled_eV": -11.339, "lowest_empty_eV": 0.742}, "etchant_with_its_waters": {"molecules": "H₃O⁺ + 3 H₂O", "highest_filled_eV": -12.24, "imaginary_modes_counted_as_real_per_cm": ["30i"]}}, "mechanism": "associative: the centre takes a new group, and the bond breaks afterwards", "lowest_path_found": [{"point": "the reactants' complex", "molecules": "Si₈H₈O₁₃ + H₃O⁺ + 3 H₂O", "energy_without_thermal_terms_by_ωB97M-V_kJ_per_mol": -32.2, "centre": "Si2", "centre's_charge": 1.95, "centre's_neighbours": [{"atoms": "Si2–O21", "group": "O(Si), which leaves", "length_ang": 1.624, "bond_order": 0.72, "charge": -1.01, "hydrogen_bonds_accepted": 0}, {"atoms": "Si2–O1", "group": "OH", "length_ang": 1.622, "bond_order": 0.77, "charge": -0.89, "hydrogen_bonds_accepted": 1, "angle_from_the_leaving_atom": 110}, {"atoms": "Si2–O3", "group": "O(Si)", "length_ang": 1.624, "bond_order": 0.73, "charge": -1.0, "hydrogen_bonds_accepted": 0, "angle_from_the_leaving_atom": 110}, {"atoms": "Si2–O20", "group": "O(Si)", "length_ang": 1.625, "bond_order": 0.71, "charge": -1.01, "hydrogen_bonds_accepted": 0, "angle_from_the_leaving_atom": 109}]}, {"point": "saddle 1", "what": "Between the two ends of its descents, Si2–O24 forms and H26 moves from O23 to O1.", "unstable_mode_per_cm": "136i", "that_mode_mostly_changes": ["O23–H26", "O1–H26"], "free_energy_at_25_C_kJ_per_mol": {"ωB97M-V": 81.8, "PBE0-D3(BJ)": 81.8, "r²SCAN-D4": 77.0, "LC-ωPBE-D3(BJ)": 81.7, "ωB97M-V in C-PCM": 84.1}, "energy_without_thermal_terms_by_ωB97M-V_kJ_per_mol": 20.3, "centre": "Si2", "centre's_charge": 1.92, "centre's_neighbours": [{"atoms": "Si2–O21", "group": "O(Si), which leaves", "length_ang": 1.631, "bond_order": 0.7, "charge": -1.0, "hydrogen_bonds_accepted": 0}, {"atoms": "Si2–O1", "group": "OH₂", "length_ang": 1.681, "bond_order": 0.64, "charge": -0.75, "hydrogen_bonds_accepted": 0, "angle_from_the_leaving_atom": 117}, {"atoms": "Si2–O3", "group": "O(Si)", "length_ang": 1.675, "bond_order": 0.64, "charge": -1.01, "hydrogen_bonds_accepted": 0, "angle_from_the_leaving_atom": 99}, {"atoms": "Si2–O20", "group": "O(Si)", "length_ang": 1.63, "bond_order": 0.7, "charge": -1.0, "hydrogen_bonds_accepted": 0, "angle_from_the_leaving_atom": 121}, {"atoms": "Si2–O24", "group": "OH₂", "length_ang": 2.124, "bond_order": 0.28, "charge": -0.7, "hydrogen_bonds_accepted": 0, "angle_from_the_leaving_atom": 82}], "other_changing_bonds": [{"atoms": "O1–H26", "length_ang": 1.119, "bond_order": 0.5}, {"atoms": "O23–H26", "length_ang": 1.314, "bond_order": 0.33}]}, {"point": "intermediate 1", "what": "an adduct", "molecules": "Si₈H₁₁O₁₄⁺ + 3 H₂O", "free_energy_at_25_C_kJ_per_mol": {"ωB97M-V": 81.8, "PBE0-D3(BJ)": 82.0, "r²SCAN-D4": 77.8, "LC-ωPBE-D3(BJ)": 81.4, "ωB97M-V in C-PCM": 84.9}, "energy_without_thermal_terms_by_ωB97M-V_kJ_per_mol": 18.3, "centre": "Si2", "centre's_charge": 1.92, "centre's_neighbours": [{"atoms": "Si2–O21", "group": "O(Si), which leaves", "length_ang": 1.635, "bond_order": 0.7, "charge": -1.0, "hydrogen_bonds_accepted": 0}, {"atoms": "Si2–O1", "group": "OH₂", "length_ang": 1.693, "bond_order": 0.62, "charge": -0.73, "hydrogen_bonds_accepted": 0, "angle_from_the_leaving_atom": 118}, {"atoms": "Si2–O3", "group": "O(Si)", "length_ang": 1.682, "bond_order": 0.63, "charge": -1.01, "hydrogen_bonds_accepted": 0, "angle_from_the_leaving_atom": 98}, {"atoms": "Si2–O20", "group": "O(Si)", "length_ang": 1.633, "bond_order": 0.7, "charge": -1.0, "hydrogen_bonds_accepted": 0, "angle_from_the_leaving_atom": 122}, {"atoms": "Si2–O24", "group": "OH₂", "length_ang": 2.041, "bond_order": 0.32, "charge": -0.69, "hydrogen_bonds_accepted": 0, "angle_from_the_leaving_atom": 83}], "imaginary_modes_counted_as_real_per_cm": ["12i"]}, {"point": "saddle 2", "what": "Between the two ends of its descents, H34 moves from O22 to O21 and H36 moves from O1 to O22.", "unstable_mode_per_cm": "480i", "that_mode_mostly_changes": ["O21–H34", "O22–H34"], "free_energy_at_25_C_kJ_per_mol": {"ωB97M-V": 95.8, "PBE0-D3(BJ)": 96.6, "r²SCAN-D4": 92.2, "LC-ωPBE-D3(BJ)": 93.3, "ωB97M-V in C-PCM": 97.6}, "energy_without_thermal_terms_by_ωB97M-V_kJ_per_mol": 40.8, "note": "By ωB97M-V, with the thermal terms, it lies under a neighbouring minimum, and so is no barrier from that side.", "centre": "Si2", "centre's_charge": 1.89, "centre's_neighbours": [{"atoms": "Si2–O21", "group": "O(Si), which leaves", "length_ang": 1.839, "bond_order": 0.46, "charge": -0.91, "hydrogen_bonds_accepted": 1}, {"atoms": "Si2–O1", "group": "OH", "length_ang": 1.651, "bond_order": 0.75, "charge": -0.89, "hydrogen_bonds_accepted": 0, "angle_from_the_leaving_atom": 88}, {"atoms": "Si2–O3", "group": "O(Si)", "length_ang": 1.639, "bond_order": 0.68, "charge": -1.01, "hydrogen_bonds_accepted": 0, "angle_from_the_leaving_atom": 92}, {"atoms": "Si2–O20", "group": "O(Si)", "length_ang": 1.638, "bond_order": 0.68, "charge": -1.01, "hydrogen_bonds_accepted": 0, "angle_from_the_leaving_atom": 92}, {"atoms": "Si2–O24", "group": "OH₂", "length_ang": 1.887, "bond_order": 0.42, "charge": -0.71, "hydrogen_bonds_accepted": 0, "angle_from_the_leaving_atom": 179}], "other_changing_bonds": [{"atoms": "O1–H36", "length_ang": 2.09, "bond_order": 0.03}, {"atoms": "O21–H34", "length_ang": 1.233, "bond_order": 0.38}, {"atoms": "O22–H34", "length_ang": 1.188, "bond_order": 0.44}], "other_imaginary_modes_counted_as_real_per_cm": ["44i", "7i"]}, {"point": "intermediate 2", "what": "an adduct", "molecules": "Si₈H₁₁O₁₄⁺ + 3 H₂O", "free_energy_at_25_C_kJ_per_mol": {"ωB97M-V": 96.5, "PBE0-D3(BJ)": 99.0, "r²SCAN-D4": 96.9, "LC-ωPBE-D3(BJ)": 95.0, "ωB97M-V in C-PCM": 94.7}, "energy_without_thermal_terms_by_ωB97M-V_kJ_per_mol": 35.3, "centre": "Si2", "centre's_charge": 1.9, "centre's_neighbours": [{"atoms": "Si2–O21", "group": "OH(Si), which leaves", "length_ang": 1.942, "bond_order": 0.37, "charge": -0.84, "hydrogen_bonds_accepted": 0}, {"atoms": "Si2–O1", "group": "OH", "length_ang": 1.64, "bond_order": 0.77, "charge": -0.89, "hydrogen_bonds_accepted": 0, "angle_from_the_leaving_atom": 85}, {"atoms": "Si2–O3", "group": "O(Si)", "length_ang": 1.631, "bond_order": 0.69, "charge": -1.01, "hydrogen_bonds_accepted": 0, "angle_from_the_leaving_atom": 89}, {"atoms": "Si2–O20", "group": "O(Si)", "length_ang": 1.632, "bond_order": 0.69, "charge": -1.01, "hydrogen_bonds_accepted": 0, "angle_from_the_leaving_atom": 89}, {"atoms": "Si2–O24", "group": "OH₂", "length_ang": 1.832, "bond_order": 0.46, "charge": -0.71, "hydrogen_bonds_accepted": 0, "angle_from_the_leaving_atom": 179}]}, {"point": "saddle 3", "what": "Between the two ends of its descents, Si2–O21 breaks.", "unstable_mode_per_cm": "116i", "that_mode_mostly_changes": ["Si2–O21"], "free_energy_at_25_C_kJ_per_mol": {"ωB97M-V": 98.2, "PBE0-D3(BJ)": 100.8, "r²SCAN-D4": 99.1, "LC-ωPBE-D3(BJ)": 98.2, "ωB97M-V in C-PCM": 98.3}, "energy_without_thermal_terms_by_ωB97M-V_kJ_per_mol": 40.0, "centre": "Si2", "centre's_charge": 1.92, "centre's_neighbours": [{"atoms": "Si2–O21", "group": "OH(Si), which leaves", "length_ang": 2.212, "bond_order": 0.23, "charge": -0.85, "hydrogen_bonds_accepted": 0}, {"atoms": "Si2–O1", "group": "OH", "length_ang": 1.63, "bond_order": 0.79, "charge": -0.89, "hydrogen_bonds_accepted": 0, "angle_from_the_leaving_atom": 80}, {"atoms": "Si2–O3", "group": "O(Si)", "length_ang": 1.619, "bond_order": 0.72, "charge": -1.01, "hydrogen_bonds_accepted": 0, "angle_from_the_leaving_atom": 84}, {"atoms": "Si2–O20", "group": "O(Si)", "length_ang": 1.62, "bond_order": 0.72, "charge": -1.0, "hydrogen_bonds_accepted": 0, "angle_from_the_leaving_atom": 85}, {"atoms": "Si2–O24", "group": "OH₂", "length_ang": 1.762, "bond_order": 0.52, "charge": -0.72, "hydrogen_bonds_accepted": 0, "angle_from_the_leaving_atom": 179}], "other_imaginary_modes_counted_as_real_per_cm": ["41i"]}, {"point": "the products' complex", "molecules": "Si₈H₁₀O₁₄ + H₃O⁺ + 2 H₂O", "energy_without_thermal_terms_by_ωB97M-V_kJ_per_mol": -18.5, "centre": "Si2", "centre's_charge": 1.96, "centre's_neighbours": [{"atoms": "Si2–O21", "group": "OH(Si), which leaves", "length_ang": 3.609, "bond_order": 0, "charge": -0.88, "hydrogen_bonds_accepted": 1}, {"atoms": "Si2–O1", "group": "OH", "length_ang": 1.631, "bond_order": 0.75, "charge": -0.88, "hydrogen_bonds_accepted": 1}, {"atoms": "Si2–O3", "group": "O(Si)", "length_ang": 1.617, "bond_order": 0.72, "charge": -1.01, "hydrogen_bonds_accepted": 0}, {"atoms": "Si2–O20", "group": "O(Si)", "length_ang": 1.622, "bond_order": 0.74, "charge": -1.0, "hydrogen_bonds_accepted": 0}, {"atoms": "Si2–O24", "group": "OH", "length_ang": 1.637, "bond_order": 0.73, "charge": -0.86, "hydrogen_bonds_accepted": 1}]}], "barrier": {"range_over_the_methods_kJ_per_mol": 2.6, "that_range_as_percent_of_ωB97M-V's_barrier": 3, "by_ωB97M-V_it_runs": "from the separate reactants to saddle 3", "its_parts_by_ωB97M-V_kJ_per_mol": {"energy_in_a_vacuum": 2.5, "the_continuum": 37.5, "zero_point_energy": 4.0, "thermal_enthalpy": 0.6, "minus_T_times_entropy": 53.6}, "the_same_rise_by_the_structures'_B3LYP-D4_kJ_per_mol": 103.3}, "rates": [{"celsius": 25, "barrier_by_ωB97M-V_kJ_per_mol": 98.2, "log10_of_the_rate_per_second_with_1_mol_per_L_of_etchant": {"ωB97M-V": -4.4, "PBE0-D3(BJ)": -4.9, "r²SCAN-D4": -4.6, "LC-ωPBE-D3(BJ)": -4.4, "ωB97M-V in C-PCM": -4.4}, "log10_of_the_dilute_rate_constant_from_the_separate_reactants_by_ωB97M-V_L_per_mol_s": -4.4}, {"celsius": 80, "barrier_by_ωB97M-V_kJ_per_mol": 108.5, "log10_of_the_rate_per_second_with_1_mol_per_L_of_etchant": {"ωB97M-V": -3.2, "PBE0-D3(BJ)": -3.6, "r²SCAN-D4": -3.3, "LC-ωPBE-D3(BJ)": -3.2, "ωB97M-V in C-PCM": -3.2}}, {"celsius": 160, "barrier_by_ωB97M-V_kJ_per_mol": 123.3, "log10_of_the_rate_per_second_with_1_mol_per_L_of_etchant": {"ωB97M-V": -1.9, "PBE0-D3(BJ)": -2.2, "r²SCAN-D4": -2.0, "LC-ωPBE-D3(BJ)": -1.9, "ωB97M-V in C-PCM": -1.9}}], "net_reaction": {"about": "That bond's reaction with the neutral reagent, between separate molecules in the continuum with no explicit water, each at 1 mol/L but for water, which is pure. Against eight measured equilibria, ωB97M-V's net reactions are 28 kJ/mol (109%) too favourable for the four in which HF replaces a borate's OH, and 6 (47%) off on average for the rest.", "smiles": "O + O[Si]12O[SiH]3O[SiH]4O[SiH]5O[SiH](O3)O[SiH](O[SiH](O5)O[SiH](O4)O1)O2 >> O[SiH]1O[SiH]2O[SiH]3O[SiH](O1)O[SiH]1O[SiH](O3)O[SiH](O2)O[Si](O)(O)O1", "free_energy_at_25_C_kJ_per_mol": {"ωB97M-V": 22.9, "PBE0-D3(BJ)": 20.4, "r²SCAN-D4": 18.2, "LC-ωPBE-D3(BJ)": 25.1, "ωB97M-V in C-PCM": 21.6}, "energy_without_thermal_terms_by_ωB97M-V_kJ_per_mol": -5.3}, "other_saddles_or_held_points": {"about": "These are the structures' own B3LYP-D4 energies, with no thermal terms, above the reactants' complex. None is on the paths above.", "list": [{"between": ["the reactants' complex", "an adduct"], "is_a_saddle": true, "energy_kJ_per_mol": 61.8, "changing_bonds_ang": ["Si–O 2.30"]}, {"between": ["intermediate 2", "an adduct"], "is_a_saddle": true, "energy_kJ_per_mol": 82.9, "changing_bonds_ang": ["Si–O 1.90", "O–H 1.13", "O–H 1.32"]}, {"between": ["the reactants' complex", "intermediate 2"], "is_a_saddle": true, "energy_kJ_per_mol": 86.9, "changing_bonds_ang": ["Si–O 1.92", "O–H 1.14", "O–H 1.29"]}, {"between": ["the reactants' complex", "the products' complex"], "is_a_saddle": true, "energy_kJ_per_mol": 91.4, "changing_bonds_ang": ["Si–O 2.24", "O–H 1.32", "O–H 1.12"]}]}, "starts_in_the_search": 10742, "series": ["SiOH with three bridges to a siloxane cage, in which what changes is the cage", "Si(OH)–O at a corner of the cube Si₈O₁₂, whose other corners bear H with each etchant"], "structures_ang": {"the separate cluster": ["O -2.585 -3.057 -1.117", "Si -1.547 -1.897 -0.668", "O -1.271 -1.941 0.934", "Si -0.601 -1.269 2.260", "O 1.021 -1.266 2.093", "Si 2.337 -0.847 1.224", "O 2.424 0.780 1.140", "Si 1.728 2.200 0.742", "O 0.303 2.332 1.523", "Si -1.209 1.779 1.781", "O -1.126 0.269 2.392", "O -2.009 1.737 0.360", "Si -2.156 1.140 -1.150", "O -0.839 1.555 -2.018", "Si 0.783 1.553 -2.188", "O 1.457 2.229 -0.866", "O 1.303 0.013 -2.320", "Si 1.389 -1.495 -1.704", "O 2.191 -1.449 -0.285", "O -0.125 -2.044 -1.441", "O -2.243 -0.487 -1.066", "H -2.368 -3.989 -0.963", "H -0.978 -2.028 3.448", "H 3.540 -1.378 1.857", "H 2.606 3.305 1.117", "H -1.906 2.657 2.717", "H -3.359 1.670 -1.784", "H 1.159 2.307 -3.380", "H 2.081 -2.377 -2.639"], "the reactants' complex": ["O -2.696 -0.541 -0.931", "Si -1.148 -0.716 -0.477", "O -0.604 -2.169 -0.958", "Si 0.690 -3.165 -1.033", "O 1.906 -2.395 -1.798", "Si 3.038 -1.222 -1.851", "O 3.939 -1.289 -0.493", "Si 4.018 -1.148 1.130", "O 3.131 -2.338 1.807", "Si 1.690 -3.087 1.960", "O 1.161 -3.534 0.483", "O 0.621 -2.041 2.614", "Si -0.167 -0.617 2.514", "O 0.919 0.600 2.465", "Si 2.146 1.332 1.675", "O 3.400 0.296 1.568", "O 1.648 1.728 0.172", "Si 1.174 1.241 -1.312", "O 2.298 0.230 -1.926", "O -0.233 0.433 -1.173", "O -1.039 -0.592 1.138", "O -3.050 1.402 -2.878", "O -1.937 3.291 -1.642", "O -2.097 2.797 0.804", "O -4.035 0.835 0.930", "H -3.293 -0.093 -0.269", "H 0.331 -4.382 -1.756", "H 3.891 -1.407 -3.022", "H 5.406 -1.251 1.571", "H 1.826 -4.260 2.819", "H -1.045 -0.451 3.668", "H 2.551 2.535 2.395", "H 1.016 2.395 -2.190", "H -2.429 4.113 -1.812", "H -2.586 1.177 -3.700", "H -2.947 0.618 -2.289", "H -2.395 2.516 -2.183", "H -1.996 3.077 -0.607", "H -2.776 2.092 0.940", "H -1.265 2.448 1.160", "H -4.143 0.369 1.775", "H -4.918 1.173 0.708"], "saddle 1": ["O -2.612 0.311 -0.855", "Si -1.087 0.074 -0.189", "O -0.671 -1.143 -1.262", "Si 0.482 -2.184 -1.694", "O 1.842 -1.383 -2.126", "Si 3.116 -0.425 -1.802", "O 3.983 -1.071 -0.579", "Si 4.000 -1.599 0.965", "O 3.002 -2.882 1.097", "Si 1.474 -3.454 1.031", "O 0.857 -3.177 -0.448", "O 0.575 -2.672 2.148", "Si -0.157 -1.254 2.498", "O 0.985 -0.140 2.841", "Si 2.337 0.666 2.415", "O 3.471 -0.406 1.943", "O 1.994 1.666 1.174", "Si 1.521 1.835 -0.380", "O 2.582 1.050 -1.344", "O 0.055 1.173 -0.567", "O -1.005 -0.772 1.204", "O -3.467 -1.065 -2.810", "O -4.123 2.213 -0.769", "O -1.694 1.620 1.135", "O -2.215 4.005 -0.063", "H -3.309 1.181 -0.757", "H 0.029 -2.994 -2.825", "H 3.963 -0.293 -2.984", "H 5.357 -1.986 1.340", "H 1.476 -4.887 1.317", "H -1.035 -1.435 3.652", "H 2.829 1.442 3.551", "H 1.497 3.251 -0.738", "H -2.783 -1.208 -3.484", "H -3.735 -1.958 -2.535", "H -2.911 -0.285 -1.646", "H -3.559 2.997 -0.545", "H -4.778 2.138 -0.054", "H -1.820 2.523 0.751", "H -2.474 1.442 1.684", "H -1.610 4.292 -0.767", "H -2.380 4.794 0.478"], "intermediate 1": ["O -2.613 0.309 -0.890", "Si -1.089 0.102 -0.183", "O -0.666 -1.107 -1.273", "Si 0.483 -2.155 -1.694", "O 1.854 -1.367 -2.118", "Si 3.124 -0.404 -1.799", "O 3.995 -1.043 -0.573", "Si 4.001 -1.585 0.965", "O 3.006 -2.872 1.078", "Si 1.476 -3.441 1.023", "O 0.844 -3.153 -0.448", "O 0.589 -2.665 2.154", "Si -0.158 -1.251 2.491", "O 0.973 -0.124 2.835", "Si 2.331 0.675 2.416", "O 3.462 -0.403 1.950", "O 2.000 1.677 1.173", "Si 1.527 1.854 -0.380", "O 2.587 1.071 -1.347", "O 0.060 1.196 -0.568", "O -1.000 -0.784 1.188", "O -3.365 -1.067 -2.873", "O -4.154 2.232 -0.788", "O -1.710 1.573 1.088", "O -2.167 3.969 -0.022", "H -3.292 1.139 -0.786", "H 0.032 -2.962 -2.829", "H 3.971 -0.275 -2.982", "H 5.356 -1.973 1.347", "H 1.479 -4.875 1.300", "H -1.040 -1.434 3.641", "H 2.820 1.448 3.555", "H 1.507 3.272 -0.732", "H -2.675 -1.690 -3.157", "H -4.131 -1.622 -2.652", "H -2.892 -0.287 -1.695", "H -3.584 3.002 -0.550", "H -4.811 2.159 -0.076", "H -1.828 2.491 0.722", "H -2.487 1.384 1.639", "H -1.534 4.244 -0.705", "H -2.282 4.741 0.555"], "saddle 2": ["O -2.440 1.578 -0.865", "Si -1.039 0.806 -0.456", "O -0.313 1.105 0.982", "Si 1.028 1.233 1.882", "O 2.341 0.931 0.958", "Si 3.138 -0.128 0.009", "O 3.225 -1.567 0.770", "Si 2.589 -2.892 1.473", "O 1.669 -2.434 2.741", "Si 0.475 -1.451 3.261", "O 0.944 0.102 3.063", "O -0.858 -1.710 2.363", "Si -1.723 -1.967 1.013", "O -0.879 -2.935 0.020", "Si 0.446 -3.545 -0.705", "O 1.646 -3.672 0.394", "O 0.913 -2.516 -1.884", "Si 0.998 -0.902 -2.143", "O 2.323 -0.315 -1.391", "O -0.334 -0.235 -1.505", "O -2.073 -0.530 0.271", "O -4.425 -0.013 0.047", "O 0.077 4.490 0.049", "O -0.005 2.194 -1.208", "O -0.062 2.595 -3.794", "H -2.352 2.427 -1.321", "H 1.149 2.555 2.490", "H 4.482 0.374 -0.267", "H 3.653 -3.780 1.931", "H 0.200 -1.713 4.671", "H -3.007 -2.586 1.349", "H 0.158 -4.859 -1.273", "H 1.096 -0.645 -3.578", "H -3.282 -0.300 0.196", "H -4.859 0.116 0.910", "H -4.343 0.873 -0.362", "H -0.606 4.554 0.735", "H 0.916 4.598 0.525", "H -0.047 2.351 -2.202", "H 0.020 3.083 -0.735", "H 0.072 1.780 -4.306", "H -0.911 2.947 -4.105"], "intermediate 2": ["O -1.511 0.868 2.500", "Si -0.517 0.465 1.258", "O -0.241 1.517 0.044", "Si 0.772 2.141 -1.061", "O 2.137 1.248 -1.111", "Si 2.809 -0.217 -1.359", "O 2.243 -0.831 -2.760", "Si 1.059 -1.363 -3.744", "O -0.012 -0.157 -3.993", "Si -0.935 1.015 -3.336", "O 0.022 2.051 -2.512", "O -1.982 0.340 -2.283", "Si -2.481 -0.709 -1.157", "O -1.707 -2.118 -1.344", "Si -0.480 -3.135 -1.686", "O 0.287 -2.609 -3.026", "O 0.565 -3.119 -0.432", "Si 1.228 -2.065 0.627", "O 2.391 -1.210 -0.135", "O 0.053 -1.058 1.118", "O -2.150 -0.088 0.363", "O 1.430 3.508 2.569", "O -4.184 -0.197 1.871", "O 1.009 0.995 2.123", "O 1.931 -0.438 4.071", "H -1.087 1.229 3.292", "H 1.104 3.533 -0.768", "H 4.262 -0.090 -1.418", "H 1.620 -1.799 -5.020", "H -1.658 1.727 -4.386", "H -3.930 -0.898 -1.216", "H -0.984 -4.488 -1.902", "H 1.808 -2.802 1.747", "H 2.658 -1.009 3.773", "H 0.600 4.008 2.623", "H 1.921 3.921 1.840", "H -3.932 0.259 2.692", "H -4.939 0.306 1.522", "H 1.366 0.440 2.894", "H 1.169 1.981 2.305", "H 1.262 -1.051 4.418", "H -2.976 -0.102 1.000"], "saddle 3": ["O -1.648 1.109 2.385", "Si -0.473 0.674 1.343", "O -0.225 1.615 0.049", "Si 0.883 2.188 -1.001", "O 2.189 1.212 -0.981", "Si 2.782 -0.288 -1.236", "O 2.267 -0.822 -2.687", "Si 1.077 -1.304 -3.693", "O 0.063 -0.053 -3.957", "Si -0.800 1.187 -3.346", "O 0.196 2.153 -2.481", "O -1.942 0.606 -2.340", "Si -2.591 -0.477 -1.324", "O -1.953 -1.947 -1.616", "Si -0.703 -2.983 -1.746", "O 0.245 -2.519 -2.990", "O 0.170 -2.941 -0.369", "Si 0.988 -2.017 0.695", "O 2.226 -1.280 -0.068", "O -0.017 -0.880 1.283", "O -2.254 -0.019 0.229", "O 1.362 3.679 2.744", "O -3.752 -1.249 1.986", "O 0.931 1.219 2.259", "O 2.296 -0.275 3.796", "H -1.351 1.412 3.258", "H 1.282 3.554 -0.670", "H 4.241 -0.252 -1.204", "H 1.646 -1.759 -4.958", "H -1.411 1.949 -4.431", "H -4.043 -0.546 -1.501", "H -1.193 -4.339 -1.979", "H 1.494 -2.857 1.777", "H 3.071 -0.639 3.337", "H 1.486 4.185 1.923", "H 0.611 4.105 3.190", "H -4.210 -2.017 1.609", "H -4.460 -0.684 2.336", "H 1.466 0.604 2.887", "H 1.095 2.213 2.464", "H 1.804 -1.050 4.115", "H -2.845 -0.468 0.917"], "the products' complex": ["O 0.995 3.242 1.254", "Si 1.075 1.617 1.356", "O 0.280 1.065 0.060", "Si 0.118 1.037 -1.567", "O 1.567 0.657 -2.211", "Si 2.881 -0.314 -2.188", "O 2.404 -1.857 -2.413", "Si 1.430 -3.065 -1.907", "O -0.121 -2.625 -2.151", "Si -1.395 -1.686 -1.763", "O -0.972 -0.114 -1.935", "O -1.812 -1.962 -0.214", "Si -1.426 -1.936 1.370", "O 0.172 -2.176 1.562", "Si 1.651 -2.764 1.225", "O 1.668 -3.308 -0.313", "O 2.738 -1.562 1.380", "Si 3.499 -0.209 0.894", "O 3.608 -0.195 -0.732", "O 2.607 1.084 1.368", "O -1.806 -0.463 1.991", "O -3.823 0.808 -1.598", "O -3.089 1.484 0.760", "O 0.268 1.049 2.662", "O -1.758 3.674 0.626", "H 1.380 3.811 1.940", "H -0.336 2.323 -2.087", "H 3.811 0.081 -3.242", "H 1.727 -4.285 -2.651", "H -2.518 -1.988 -2.645", "H -2.203 -2.977 2.047", "H 1.996 -3.852 2.138", "H 4.829 -0.124 1.488", "H -1.060 0.074 2.369", "H -4.564 1.343 -1.925", "H -2.170 4.343 1.195", "H -2.500 2.325 0.730", "H -2.595 0.721 1.193", "H 0.718 0.901 3.509", "H -3.111 0.928 -2.248", "H -0.807 3.675 0.868", "H -3.356 1.221 -0.196"]}, "run_times": ["search by a learned potential (OrbMol-v2) plus a model of solvation (42 atoms): 1,582 s on 32 vCPUs (AMD EPYC).", "convergence of saddles, with the descents to their ends, by B3LYP-D4 in C-PCM water, in PySCF, 9 runs (42 atoms): 577 to 12,109 s each on 32 vCPUs (AMD EPYC, Intel Xeon).", "relaxation of the lowest candidates by B3LYP-D4 in C-PCM water, in PySCF, 8 runs (29 to 42 atoms): 150 to 3,604 s each on 32 vCPUs (AMD EPYC, Intel Xeon).", "vibrations by B3LYP-D4 in C-PCM water, in PySCF, 32 runs (29 to 42 atoms): 735 to 2,641 s each on 32 vCPUs (AMD EPYC, Intel Xeon).", "def2-TZVPD single points in PySCF, in four functionals in SMD water, and in ωB97M-V also in C-PCM and a vacuum, 8 runs (42 atoms): 919 to 1,499 s each on 32 vCPUs (AMD EPYC).", "search by a learned potential (OrbMol-v2) plus a model of solvation, 3 runs (13 to 32 atoms): 310 to 800 s each on 16 vCPUs (AMD EPYC).", "relaxation of the lowest candidates by B3LYP-D4 in C-PCM water, in PySCF, 2 runs (3 to 13 atoms): 17 to 107 s each on 4 vCPUs (AMD EPYC).", "vibrations by B3LYP-D4 in C-PCM water, in PySCF, 2 runs (3 to 13 atoms): 7 to 149 s each on 4 vCPUs (AMD EPYC, Intel Xeon).", "search by a learned potential (OrbMol-v2) plus a model of solvation (3 atoms): 10 s on 4 vCPUs (AMD EPYC).", "def2-TZVPD single points in PySCF, in four functionals in SMD water, and in ωB97M-V also in C-PCM and a vacuum, 2 runs (29 to 32 atoms): 876 to 1,039 s each on 16 vCPUs (AMD EPYC, Intel Xeon).", "def2-TZVPD single points in PySCF, in four functionals in SMD water, and in ωB97M-V also in C-PCM and a vacuum, 2 runs (3 to 13 atoms): 18 to 98 s each on 4 vCPUs (AMD EPYC)."]}